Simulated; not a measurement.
{"formula": "Rb3Sb2Br9", "space_group": "P-3m1", "property": "an insulator's gap by self-consistent GW, with excitons in the screening", "method": {"name": "QSGW with the vertex, starting from the crystal as relaxed in r²SCAN+rVV10", "program": "VASP 6.6.1; our DFT code", "as_run": ["QSGW with the vertex, by VASP on top of our DFT code's G₀W₀, on the structure that r²SCAN+rVV10 relaxed in our DFT code, without spin–orbit coupling or phonons. Starting from HSE06, the levels and orbitals are iterated in both G and the screening, first plainly and then with the attraction between electrons and holes in the screening."], "by_quantity": ["band gap, least direct gap: QSGW with the vertex"], "in_general": "Quasiparticle self-consistent GW, with a vertex that adds the attraction between electrons and holes to its screening, and so removes most of plain QSGW's excess. A like method missed measured gaps by 0.3 eV on average over 101 crystals (Großmann and colleagues, 2025). Spin–orbit coupling and phonons, which both narrow gaps, are left out. Our DFT code calculates the first step and VASP the further cycles. Our own scripts extrapolate the first step in plane waves and k-points, add the cycles' change, corrected for their coarse mesh, and interpolate onto denser bands.", "caveats": ["The vertex's step is from 4 k-points, with 47 filled bands and 53 empty ones. The numerical error is about ±0.27 eV, its largest part from the vertex's bands and cycles."]}, "notes": ["QSGW with the vertex, by VASP on top of our DFT code's G₀W₀, on the structure that r²SCAN+rVV10 relaxed in our DFT code, without spin–orbit coupling or phonons. Starting from HSE06, the levels and orbitals are iterated in both G and the screening, first plainly and then with the attraction between electrons and holes in the screening.", "The attraction between electrons and holes makes the electrons screen more strongly, and that is what narrows the gap."], "structure": {"cell": {"a": 7.736, "c": 9.597}, "sites": [["Rb", "1a", 0, 0, 0], ["Rb", "2d", "1/3", "2/3", 0.3329], ["Sb", "2d", "1/3", "2/3", 0.8072], ["Br", "3e", 0.5, 0, 0], ["Br", "6i", 0.1658, 0.8342, 0.6582]], "relaxed_in": "r²SCAN+rVV10", "starting_structure": "a calculated one from the Materials Project"}, "values": {"band_gap_by_QSGW_with_the_vertex_in_eV": 3.43, "least_direct_gap_by_QSGW_with_the_vertex_in_eV": 3.43}, "notes_on_the_results": {"notes": ["Band gap by QSGW with the vertex: 3.43 eV, direct, at Γ. Other k-points, in another valley or along a flat band, lie so near an edge in energy that whether the gap is direct is too close to tell. Taken at face value, the conduction band is 0.02 eV higher at a point near k = (0, 0.26, 0.35) than at Γ. Here k is in the reciprocal axes of the conventional cell.", "Between the two edge states HSE06 gives a gap of 2.33 eV, one step of GW from it gives 3.31, QSGW gives 3.72 and QSGW with the vertex gives 3.43.", "Spin–orbit coupling narrows r²SCAN's gap by 0.12 eV, which isn't included."], "on_the_method": {"uncertainty_of_the_calculation": {"band gap": "0.27 eV"}}}, "run_times": {"this_calculation": ["Our DFT code, G₀W₀@HSE06 quasiparticle energies with their ground state, 2 runs (14 atoms, 1,189 bands, 100 eV screening cutoff): 25 s (9 k-points) and 47 s (18 k-points) on 16 vCPUs (AMD EPYC).", "Our DFT code, G₀W₀@r²SCAN quasiparticle energies with their ground state, 2 runs (14 atoms, 1 k-point): 18 s (1,189 bands, 100 eV screening cutoff) and 42 s (1,326 bands, 105 eV screening cutoff) on 4 vCPUs (Intel Xeon).", "Our DFT code, G₀W₀@r²SCAN quasiparticle energies with their ground state (14 atoms, 1 k-point, 2,505 bands, 165 eV screening cutoff): 18 s on 16 vCPUs (AMD EPYC).", "Our DFT code, G₀W₀@r²SCAN quasiparticle energies with their ground state (14 atoms, 1 k-point, 4,846 bands, 260 eV screening cutoff): 50 s on 60 vCPUs (AMD EPYC).", "Our DFT code, r²SCAN+rVV10 single point with band energies (14 atoms, 18 k-points, bands at 5 k-points): 8 s on 4 vCPUs (Intel Xeon).", "Our DFT code, r²SCAN single point, 2 runs (14 atoms): 11 s (18 k-points) and 17 s (100 k-points) on 4 vCPUs (Intel Xeon).", "Our DFT code, r²SCAN single point with band energies (14 atoms, 18 k-points, bands at 44 k-points): 6 s on 16 vCPUs (AMD EPYC).", "Our DFT code, r²SCAN single point with band energies, 3 runs (14 atoms, 18 k-points): from 9 s (bands at 2 k-points) to 17 s (bands at 16 k-points) on 4 vCPUs (Intel Xeon), summing to 41 s.", "Our DFT code, r²SCAN+SOC single point with band energies (14 atoms, 18 k-points, with a search for the band edges over many further k-points): 10 s on 16 vCPUs (AMD EPYC)."]}}